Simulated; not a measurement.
{"formula": "Pd16S7", "space_group": "I-43m", "property": "surface energy and work function", "of": {"face": "(1 0 0)", "terminations": ["3 S, with 2 Pd at 0.74 Å beneath it as cut", "2 Pd, with 2 Pd at 0.30 Å and 2 S at 0.66 Å beneath it as cut"]}, "method": {"name": "r²SCAN on a slab", "program": "dft", "known_error": "In our r²SCAN tests, work functions were 0.2 eV too low on average and up to 0.7 (37 faces of 16 crystals), and five elements' mean surface energies within 21% of measurement; compounds' are untested."}, "notes": ["The surface stress is rough: in our test on one face of a metal, it went from 0.8 to 1.9 N/m with the mesh and the thickness.", "The cut breaks 14.9 Pd–Pd (2.80 to 2.95 Å) and 12.4 Pd–S (2.27 to 2.50 Å) bonds per nm², for the two new faces together.", "The slab's two sides differ, so its energy and stress are their means, and any pair of numbers is in the order of the terminations.", "The slab is bare and stoichiometric. A learned potential (PET-OMat) chose its cut and starting positions, from which r²SCAN relaxed it, with its middle held. A reconstruction may have been missed, and no other thickness was tried."], "values": {"mean_surface_energy_J_per_m2": 1.24, "work_function_eV": [5.68, 4.63], "mean_tensile_surface_stress_averaged_over_directions_N_per_m": 1.5, "outer_atoms_move_out_from_slab_middle_A": [{"S": -0.14}, {"Pd": -0.14}]}, "structure": {"cell": {"a": 8.986}, "sites": [["Pd", "8c", 0.1159, 0.1159, 0.1159], ["Pd", "24g", 0.1692, 0.1692, 0.4175], ["S", "6b", 0, 0.5, 0.5], ["S", "8c", 0.3438, 0.3438, 0.3438]], "relaxed_in": "r²SCAN", "starting_structure": "a measured one from the Crystallography Open Database", "slab": {"atoms": 69, "thickness_A": 13.5, "surface_cell": {"a": 8.99, "b": 8.99, "gamma": 90.0}}}, "ground_state": {"method": "r²SCAN", "program": "dft", "energy_above_hull_meV_per_atom": 0, "magnetic_order": "none"}, "notes_on_the_results": {"notes": ["Another cut of this face gives 1.13 J/m², as the mean of its two sides.", "Another cut of this face gives 1.23 J/m², as the mean of its two sides."]}, "run_times": {"this_property": ["The learned potential PET-OMat, first guess at the structure, which DFT may not use (23 atoms): 7 s on 4 vCPUs (AMD EPYC).", "The learned potential PET-OMat, screening and relaxations of candidate slabs, 4 runs: from 1.7 min (at most 112 atoms, 1 face) to 5.2 min (at most 112 atoms, 5 faces) on 16 vCPUs (AMD EPYC), summing to 13 min.", "r²SCAN relaxation in a fixed cell, 7 runs (cell with vacuum): from 63 s (46 atoms, 25 k-points, 5 steps) to 4.8 min (69 atoms, 25 k-points, 8 steps) on 16 vCPUs (AMD EPYC), summing to 20 min.", "r²SCAN single point, 11 runs: from 58 s (23 atoms, 625 k-points) to 3.9 min (46 atoms, 385 k-points) on 16 vCPUs (AMD EPYC), summing to 26 min.", "Together these used 16 vCPU-hours.", "These runs were for 7 cuts of its faces together."]}}